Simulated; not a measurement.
{"step": "CH2OH* → HCHO* + H*", "face": "Ir(100)", "about": "Part of a network of reactions for the thermal atomic layer deposition of Ir on itself. The slab was cut from the crystal at rev-vdW-DF2's lattice (a = 3.859 Å), and is 7.7 Å thick, with its lowest 60% of atoms held. In rev-vdW-DF2 its surface energy is 22% above that of the lowest face that was tried, (111). In rev-vdW-DF2's tests of this slab with Cl, CO and an adatom, a finer k-mesh than the energies' moved an energy of adsorption by up to 0.009 eV (0.5%), a wider cell (where the site was the same) by 0.02 eV (0.9%), and more held layers by 0.06 eV (3.3%), where the percentages are of those energies' mean size. This face is as it was cut. A real clean Ir(100) takes on a denser, nearly hexagonal top layer, which many adsorbates undo, and which wasn't calculated.", "method": "Plane-wave PAW DFT in our DFT code. rev-vdW-DF2 made the structures and vibrations, from starts that learned potentials proposed, and r²SCAN+rVV10, optB88-vdW and RPBE are single points on those structures. optB88-vdW is close kin to rev-vdW-DF2, so their agreement shows little, and RPBE has no dispersion, so it binds large fragments too weakly. A star marks what is adsorbed. Each fragment is alone in its cell on a clean face, where a film that grows is crowded and rough. Energies are electronic, with no zero-point energy unless they say so. The slab is Ir80, with its lowest 48 atoms held, in a cell of 1.19 nm² by 22.5 Å, with a dipole correction. Its k-mesh is 2×2 shifted for structures and 3×3 shifted for energies, which are extrapolated from a Gaussian smearing of 0.2 eV. Each energy had a search for lower electronic states. rev-vdW-DF2's also tested for a magnet, and the other methods have spin only where it found one. Wavenumbers are with the slab held still, so by the reduced mass the stretch of a bond to one of its atoms is too low, by up to about half where that atom is much the lighter. Reactants and products are each at their lowest found, and apart, from runs that aren't among those timed here. Atoms count as bonded within 1.22 times the sum of their covalent radii plus 0.1 Å, and hollows of different stacking aren't told apart.", "search": "The learned potential PET-MAD began 18 scans and 40 guesses with the bonds half made, and refined the lowest, which it also tried at 24 other places. Another learned potential climbed from 32 copies of the lowest tops. DFT tried 1 of the lowest paths, and a lower one may exist. Moves between sites and conformers are taken to be faster than the step. One calculator jumped between all these structures, which is the likely cause of any warning on its trajectory's energy.", "known_errors": ["Against 15 barriers of small molecules on Ru, Rh, Ir and NiAl, derived from measurements (three are those of functionals that match molecular beams, one of them RPBE), the mean absolute error was 0.41 eV (46% of the mean size) in rev-vdW-DF2, 0.50 (55%) in r²SCAN+rVV10, 0.35 (39%) in optB88-vdW and 0.16 (18%) in RPBE. On average rev-vdW-DF2 put the 7 from the gas 0.56 eV (77%) too low, the 5 splittings on the surface 0.29 eV (31%) too low and the 3 recombinations 0.28 eV (22%) too high. In rev-vdW-DF2, 29 differences between them of over 0.2 eV (0.87 on average) were 58% off, and 86% had the right sign. So rev-vdW-DF2 missed our pass mark (0.2 eV and 25%, with differences under 50% off and 85% right in sign). RPBE met it. Trends between faces are barely tested. No measured case had a halogen, a precursor or a large ligand, or was on Mo or a silicide.", "A random 162 steps were searched again on PET-MAD alone, about three times as hard and from another seed. In rev-vdW-DF2 its top was over 0.1 eV lower (about 14% of a typical barrier) in 24, and that much higher in 11. Only 10 of the lower ones were converged saddles that lead to the products, and those were at most 0.5 eV lower.", "As a test of the program alone, VASP made r²SCAN+rVV10 single points on the same structures for 1099 steps of smaller fragments without spin. Its barriers differed from our DFT code's by a mean 0.004 eV (0.6% of their mean size), and by at most 0.03."], "outcome": "The top is a saddle that was converged on DFT's forces, with a negative curvature along its mode. DFT relaxations from its two sides gave the structures before and after it. Those could stop at 0.05 eV/Å, so either may be a shelf and no true minimum.", "top_above_the_reactants_eV": {"rev-vdW-DF2": 0.54, "r²SCAN+rVV10": 0.61, "optB88-vdW": 0.58, "RPBE": 0.62, "range": "0.08 eV, 14% of their mean size (0.07 eV without RPBE)"}, "reaction_energy_eV": {"rev-vdW-DF2": -0.36, "r²SCAN+rVV10": -0.53, "optB88-vdW": -0.26, "RPBE": -0.15, "range": "0.38 eV, 117% of their mean size (0.27 eV without RPBE)", "signs": "agree"}, "rates": {"about": "By transition-state theory, at kT/h over the highest in free energy of the top and the two sides, with no tunnelling, diffusion or count of equivalent paths. Where two fragments meet, a constant is per site, and is to be multiplied by both coverages. The adsorbate's atoms vibrate harmonically on a rigid slab, with imaginary modes and those under 50 cm⁻¹ raised to that, which understates the entropy of what is loosely bound.", "°C": [200, 300, 400], "forward": {"rev-vdW-DF2_zero_point_change_to_the_top_eV": -0.2, "rev-vdW-DF2_prefactor_over_the_top_at_300_°C_per_s": "3.7e+12", "log10_rate_constant_per_s": {"rev-vdW-DF2": [8.9, 9.6, 10.1], "r²SCAN+rVV10": [8.2, 9.0, 9.6], "optB88-vdW": [8.5, 9.2, 9.8], "RPBE": [8.1, 8.9, 9.5], "range": [0.8, 0.7, 0.6], "range_without_RPBE": [0.7, 0.6, 0.5]}}, "backward": {"rev-vdW-DF2_zero_point_change_to_the_top_eV": 0.03, "rev-vdW-DF2_prefactor_over_the_top_at_300_°C_per_s": "1.7e+13", "log10_rate_constant_per_s": {"rev-vdW-DF2": [3.2, 5.0, 6.3], "r²SCAN+rVV10": [0.8, 3.0, 4.5], "optB88-vdW": [3.9, 5.6, 6.8], "RPBE": [4.7, 6.3, 7.3], "range": [3.9, 3.3, 2.8], "range_without_RPBE": [3.1, 2.6, 2.3]}}}, "in_rev-vdW-DF2": {"apart": {"CH2OH*": "C to 1 Ir; O to 1 Ir", "HCHO*": "C to 2 Ir; H to 1 Ir; O to 2 Ir", "H*": "H to 2 Ir"}, "along_the_path": {"before": {"eV_against_the_top_on_the_structures_mesh": -0.54, "parting_O4–H5_Å": 0.99, "bonded": "C to 1 Ir; O to 1 Ir"}, "top": {"eV_against_the_top_on_the_structures_mesh": 0.0, "parting_O4–H5_Å": 1.39, "bonded": "C to 1 Ir; O to 1 Ir; H to 1 Ir"}, "after": {"eV_against_the_top_on_the_structures_mesh": -0.67, "parting_O4–H5_Å": 3.06, "bonded": "C to 1 Ir; O to 1 Ir; H to 1 Ir"}}, "at_the_top": {"bonds_to_the_slab_Å": {"C1–Ir(s)": [2.12], "O4–Ir(s)": [2.12], "H5–Ir(s)": [1.79]}, "own_bonds_Å": {"C1–H2": 1.1, "C1–H3": 1.1, "C1–O4": 1.4}, "bader_charge_e": -0.2, "bader_charges_e": {"C1": 0.36, "H2": 0.06, "H3": 0.05, "O4": -0.9, "H5": 0.23}, "work_function_eV": {"clean": 5.81, "with_it": 5.61}, "d_band_centre_of_the_bonded_atoms_when_clean_eV": -2.02, "largest_move_of_a_slab_atom_Å": 0.07, "wavenumbers_cm-1": "1155i 156 198 247 382 520 625 801 916 1068 1112 1142 1376 2906 2979", "structure_Å": "C1 0.00 0.00 2.04; H2 0.98 0.16 2.51; H3 -0.80 0.56 2.55; O4 -0.28 -1.38 2.01; H5 -1.56 -1.55 1.48; Ir(s) 0.23 0.71 0.06; Ir(s) 0.27 -2.03 0.07; Ir(s) -2.49 -2.00 0.02"}}, "run_times": ["a search for a fragment's poses with the learned potential PET-MAD (85 atoms): 222 s on 16 vCPUs (AMD EPYC).", "a search for a step's saddles with the learned potential PET-MAD (85 atoms): 1,997 s on 16 vCPUs (AMD EPYC).", "rev-vdW-DF2 search for a saddle and its ends in our DFT code, with the learned potential PET-MAD choosing the steps (85 atoms): 932 s on 16 vCPUs (Intel Xeon).", "rev-vdW-DF2 relaxation of a slab in our DFT code (80 atoms): 58 s on 16 vCPUs (Intel Xeon).", "rev-vdW-DF2 single point on a slab in our DFT code, with a search for lower electronic states, 3 runs (80 to 85 atoms): 42 to 643 s each on 16 vCPUs (AMD EPYC, Intel Xeon).", "r²SCAN+rVV10 single point on a slab in our DFT code, with a search for lower electronic states, 2 runs (80 to 85 atoms): 184 to 611 s each on 16 vCPUs (AMD EPYC, Intel Xeon).", "optB88-vdW single point on a slab in our DFT code, with a search for lower electronic states, 2 runs (80 to 85 atoms): 91 to 99 s each on 16 vCPUs (Intel Xeon).", "RPBE single point on a slab in our DFT code, with a search for lower electronic states, 2 runs (80 to 85 atoms): 84 to 110 s each on 16 vCPUs (Intel Xeon).", "searches for saddles and their ends with a learned potential, and not DFT (85 atoms): 16 s on one shared H100.", "rev-vdW-DF2 force constants of an adsorbate by finite differences in our DFT code (85 atoms): 736 s on 16 vCPUs (Intel Xeon)."]}